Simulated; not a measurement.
{"material": "amorphous La₅₄Ga₁₀Ti₅Te₃₁ oxide", "family": "optical oxide films and glasses", "design": {"base": "La", "second": "Ti", "second_percent": 5, "third": "Ga", "third_percent": 10, "fourth": "Te", "fourth_percent": 31}, "nominal_atomic_percent": {"Ga": 3.73, "La": 20.15, "O": 62.69, "Te": 11.57, "Ti": 1.87}, "method": "One cell of this glass, which learned potentials quenched from the melt and DFT then relaxed. One cell's values scatter about the glass's. Springs kept the hot anions from pairing. So fast a quench leaves more disorder than a real glass has, and the composition may really crystallise or unmix. VASP then calculated the cells in r²SCAN+rVV10 at one k-point, without spin. A cell counts as relaxed if no force is over 0.15 eV/Å. A learned potential proposes how the ions follow a strain or a field, and directions in which it slides are pinned. That can leave one cell's modulus a fifth too high. The moduli are Voigt's averages, an upper bound. Neighbours are counted within 1.32 times the cation's usual distance to its three nearest anions, and their means are over the cations. The mean bond length averages each kind of bond's median. The formation energy is from the elements' crystals and molecules, whose runs had their own cutoff and k-meshes, with no correction. The electrons' responses are plain r²SCAN's. The spectrum is of independent electrons on a finer mesh, with the empty bands raised by HSE06's shift. Tauc's line is fitted where α is 30,000 to 200,000 per cm, and no gap is given where it ends well below the cells' lowest transitions. The index is at 633 nm, from ε∞ in a finite field, with that spectrum's dispersion.", "check_against_measurements": {"summary": "Against measurements on dense films and bulk glasses of oxides and oxynitrides, this method's mean error, and its root-mean-square error in a change, were: density 1% low and 5% (45 cases); Young's modulus 18% low and 21% (29 cases); index 1% high and 3% (34 cases); dielectric constant κ 3% low and 37% (76 cases); Tauc gap 13% low and 23% (31 cases, and 1 with no value). Over amorphous materials of all sorts, they were 1% high and 2% for 50 bond lengths, and 1% high and 13% for 53 coordination numbers. No formation energy or thermal conductivity was compared.", "properties": {"density": {"bar": "met", "least_change_taken_as_resolved": "12%"}, "Young's modulus": {"bar": "missed, with an error in a change of 21% (23% among films), against a bar of 11% and 64% for predicting no change", "least_change_taken_as_resolved": "26%"}, "refractive index": {"bar": "missed, with an error in a change of 4.1% among films, against a bar of 3.5% and 19% for predicting no change", "least_change_taken_as_resolved": "7%"}, "dielectric constant κ": {"bar": "missed, with an error in a change of 37% (45% among films), against a bar of 15% and 90% for predicting no change", "least_change_taken_as_resolved": "57%"}, "Tauc gap": {"bar": "missed, with an error in a change of 23%, against a bar of 9% and 39% for predicting no change", "least_change_taken_as_resolved": "26%"}, "mean bond length": {"bar": "missed, with an error in a change of 2.7% among films, against a bar of 2% and 22% for predicting no change", "least_change_taken_as_resolved": "4%"}, "mean coordination number": {"bar": "missed, with an error in a change of 13% (15% among films), against a bar of 10% and 69% for predicting no change", "least_change_taken_as_resolved": "17%"}}}, "known_limit": "In the comparison with measurements, five of nine films with much La or Zr had a calculated κ of 1.6 to 1.8 times the measured one, though two of LaLuO₃ had a third too little. So a rise in κ that comes from adding either may not be real.", "atoms_in_the_cell": {"Ga": 4, "La": 20, "O": 62, "Te": 11, "Ti": 2}, "density_g_per_cm3": 5.929, "youngs_modulus_gpa": 73.427, "mean_coordination": 5.946, "mean_bond_length_angstrom": 2.321, "formation_energy_ev_per_atom": -2.74, "bulk_modulus_gpa": 59.27, "shear_modulus_gpa": 28.382, "failures": [], "structure_from_the_learned_potential": {"cubic_cell_side_angstrom": 11.614, "positions_angstrom": {"Ga": [[9.257, 5.616, 1.049], [6.234, 7.413, 5.925], [8.215, 11.144, 8.994], [8.71, 7.237, 3.652]], "La": [[8.859, 3.049, 2.92], [3.326, 2.529, 6.135], [8.585, 10.962, 3.742], [5.45, 10.594, 11.509], [5.52, 6.426, 0.305], [0.292, 3.297, 0.33], [8.623, 5.331, 6.59], [0.903, 5.404, 7.964], [5.976, 5.051, 3.893], [2.977, 8.673, 8.425], [2.879, 6.809, 4.905], [4.956, 0.568, 3.329], [0.024, 8.385, 2.503], [0.592, 1.208, 3.716], [5.41, 10.672, 6.643], [9.68, 9.261, 6.712], [4.591, 5.286, 8.045], [7.379, 1.829, 6.039], [11.487, 9.755, 10.026], [8.418, 8.7, 0.626]], "O": [[6.362, 8.333, 10.824], [4.696, 8.428, 1.548], [9.508, 8.324, 10.04], [6.591, 4.089, 1.428], [0.733, 5.119, 10.375], [0.884, 1.767, 6.281], [1.017, 6.065, 3.022], [10.702, 3.866, 7.045], [9.701, 3.867, 0.745], [1.052, 10.661, 2.562], [4.458, 2.944, 2.472], [7.555, 6.81, 8.7], [2.517, 4.118, 0.808], [7.513, 9.627, 8.072], [4.134, 0.856, 10.493], [4.026, 5.668, 2.401], [9.318, 8.828, 2.907], [1.55, 1.452, 1.398], [3.207, 9.547, 6.282], [1.098, 5.16, 5.49], [5.56, 10.09, 4.293], [9.983, 1.858, 5.135], [7.859, 3.876, 4.903], [0.618, 9.307, 7.254], [11.004, 1.149, 10.991], [6.306, 5.611, 6.301], [7.362, 1.347, 3.646], [10.415, 7.035, 0.978], [3.576, 0.573, 7.689], [8.772, 5.505, 2.867], [5.254, 1.099, 5.585], [9.964, 10.811, 8.536], [10.24, 10.405, 0.492], [2.788, 1.429, 4.147], [1.212, 8.668, 0.306], [8.008, 11.061, 5.878], [10.457, 6.911, 4.55], [10.903, 10.395, 5.037], [3.492, 6.817, 10.341], [2.72, 3.952, 7.974], [6.088, 1.257, 1.027], [7.008, 7.367, 2.535], [5.823, 4.575, 9.975], [5.552, 2.988, 7.738], [0.093, 3.413, 2.847], [3.645, 11.137, 1.5], [4.043, 4.549, 5.005], [1.373, 8.586, 4.546], [2.023, 10.768, 9.516], [2.769, 6.688, 7.217], [5.162, 7.422, 4.434], [5.046, 9.823, 9.16], [1.031, 7.59, 9.536], [10.132, 6.781, 7.86], [5.379, 7.926, 7.485], [8.12, 3.662, 8.279], [10.031, 0.931, 2.209], [7.974, 6.352, 11.511], [8.005, 7.668, 5.41], [7.815, 10.849, 10.77], [6.818, 10.094, 1.947], [7.254, 0.943, 8.325]], "Te": [[1.668, 6.773, 11.176], [2.848, 4.189, 2.645], [9.51, 0.546, 0.353], [1.851, 11.244, 0.964], [6.691, 2.894, 9.241], [10.745, 1.994, 6.876], [9.2, 6.516, 9.627], [11.363, 5.14, 4.152], [5.306, 2.911, 0.683], [1.323, 10.107, 5.666], [2.708, 0.921, 9.296]], "Ti": [[6.407, 8.549, 8.98], [5.772, 8.743, 2.91]]}}, "structure_relaxed_by_dft": {"cubic_cell_side_angstrom": 11.583, "positions_angstrom": {"Ga": [[9.153, 5.574, 1.071], [6.193, 7.396, 5.896], [8.181, 11.113, 8.99], [8.688, 7.23, 3.626]], "La": [[8.855, 3.027, 2.942], [3.313, 2.517, 6.124], [8.504, 10.939, 3.725], [5.429, 10.586, 11.462], [5.507, 6.39, 0.281], [0.315, 3.322, 0.363], [8.581, 5.317, 6.565], [0.89, 5.423, 7.933], [5.99, 5.054, 3.844], [3.003, 8.656, 8.385], [2.878, 6.795, 4.882], [4.939, 0.566, 3.326], [0.01, 8.356, 2.51], [0.59, 1.186, 3.735], [5.435, 10.652, 6.655], [9.664, 9.263, 6.68], [4.566, 5.264, 8.075], [7.352, 1.84, 6.037], [11.473, 9.717, 9.972], [8.399, 8.694, 0.617]], "O": [[6.362, 8.314, 10.799], [4.656, 8.436, 1.512], [9.506, 8.271, 10.019], [6.623, 4.047, 1.429], [0.744, 5.174, 10.406], [0.878, 1.81, 6.231], [1.006, 6.042, 3.002], [10.671, 3.871, 7.075], [9.681, 3.846, 0.771], [1.085, 10.61, 2.594], [4.499, 2.939, 2.481], [7.533, 6.788, 8.659], [2.583, 4.037, 0.79], [7.507, 9.585, 8.064], [4.147, 0.887, 10.428], [4.045, 5.643, 2.351], [9.28, 8.848, 2.917], [1.541, 1.443, 1.418], [3.196, 9.491, 6.219], [1.087, 5.154, 5.469], [5.601, 10.057, 4.301], [9.925, 1.889, 5.174], [7.808, 3.867, 4.906], [0.631, 9.329, 7.262], [11.052, 1.182, 10.978], [6.244, 5.593, 6.277], [7.324, 1.36, 3.647], [10.294, 7.012, 1.077], [3.517, 0.525, 7.65], [8.64, 5.473, 2.895], [5.229, 1.104, 5.577], [9.935, 10.795, 8.537], [10.223, 10.404, 0.444], [2.788, 1.444, 4.121], [1.148, 8.589, 0.293], [7.981, 11.028, 5.89], [10.425, 6.909, 4.504], [10.881, 10.422, 5.045], [3.587, 6.781, 10.208], [2.672, 3.951, 7.968], [6.075, 1.237, 1.025], [6.977, 7.372, 2.468], [5.846, 4.559, 9.966], [5.477, 2.963, 7.757], [0.075, 3.397, 2.874], [3.633, 11.127, 1.5], [4.007, 4.495, 4.893], [1.313, 8.539, 4.579], [2.071, 10.72, 9.545], [2.772, 6.655, 7.17], [5.142, 7.395, 4.386], [5.041, 9.801, 9.14], [1.11, 7.574, 9.502], [10.092, 6.763, 7.835], [5.353, 7.946, 7.446], [8.052, 3.599, 8.185], [9.994, 0.898, 2.192], [7.94, 6.321, 11.442], [7.968, 7.645, 5.386], [7.771, 10.81, 10.761], [6.781, 10.082, 1.93], [7.165, 0.907, 8.307]], "Te": [[1.756, 6.758, 11.139], [2.898, 4.152, 2.634], [9.53, 0.587, 0.323], [1.84, 11.22, 0.99], [6.66, 2.862, 9.22], [10.734, 2.009, 6.885], [9.171, 6.48, 9.597], [11.334, 5.135, 4.135], [5.323, 2.893, 0.689], [1.337, 10.08, 5.652], [2.701, 0.904, 9.27]], "Ti": [[6.397, 8.501, 8.961], [5.743, 8.733, 2.867]]}}, "run_times": ["melt and quench on the learned potential PET-MAD-S 1.6 (with VASP's single points, to correct its pressure), 6 runs (99 to 102 atoms): 9,459 to 15,771 s each on 4 vCPUs (AMD EPYC).", "r²SCAN+rVV10 relaxation in VASP, 6 runs (99 to 102 atoms): 1,536 to 5,293 s each on 16 vCPUs (AMD EPYC, Intel Xeon).", "r²SCAN response to a field in VASP, 4 runs (99 to 102 atoms): 2,366 to 3,545 s each on 16 vCPUs (AMD EPYC, Intel Xeon).", "r²SCAN+rVV10 force constants in VASP, 4 runs (99 to 102 atoms): 2,055 to 4,644 s each on 16 vCPUs (AMD EPYC, Intel Xeon).", "r²SCAN+rVV10 elastic constants in VASP, 6 runs (99 to 102 atoms): 3,564 to 9,884 s each on 16 vCPUs (AMD EPYC).", "HSE06 levels in VASP, 4 runs (99 to 102 atoms): 312 to 583 s each on 16 vCPUs (AMD EPYC, Intel Xeon).", "r²SCAN optical spectrum in VASP, 4 runs (99 to 102 atoms): 1,084 to 2,172 s each on 16 vCPUs (AMD EPYC, Intel Xeon)."]}